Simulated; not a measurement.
{"formula": "InB5O8(OH)2", "space_group": "C2", "property": "phonon spectrum", "method": {"name": "harmonic phonons by finite displacements in r²SCAN", "program": "The DFT code for the forces and phonopy 4.13 for the interpolation, with our own scripts for the force constants and sums", "known_error": "In our tests of r²SCAN on insulators without moments, the highest optical frequency at Γ, without any longitudinal shift, was typically 1.3% from the measured one (91 crystals) and the entropy at 298 K 1.2% (62), with nine in ten within about 6 and 4%, but one soft polar mode was 30% too low."}, "notes": ["The force constants are from frozen waves at 6 distinct wavevectors, on a superlattice that is at least 8 Å across.", "The LO–TO splitting is from Born charges and ε∞ found by perturbation theory with r²SCAN.", "The optical frequencies at Γ are without the shift of the longitudinal modes.", "On a superlattice under 10 Å across the displacements may be off by 5% or more, since it has few of the long waves on which they rest.", "The sums over the modes are given whether or not the crystal survives to each temperature, and leave out anharmonicity and thermal expansion.", "An instability between the calculated wavevectors could be missed, as could a weak one to a uniform strain.", "The Debye temperature is that of a Debye spectrum with the same mean frequency, and can lie far from the usual one, which rests on the sound waves.", "The dispersion's lines are in the reciprocal axes of the conventional cell, and run from Γ up to the wave that doubles the primitive cell. A point with * is interpolated, which is least sure for the lowest branches, and can make a real mode imaginary. At ζ = 0 the longitudinal modes have their shift for that direction. On a superlattice under 10 Å across, a low mode with * can be off by half or more, as one was in our test of HfVGe.", "Wavevectors q are in the reciprocal axes of the conventional cell. After ≡ comes the shortest equivalent one.", "The remaining notes are on the crystal's structure and ground state.", "The gap in r²SCAN is typically 20 to 30% too narrow, by our tests."], "values": {"has_imaginary_modes": false, "highest_frequency_cm-1": 2349, "optical_frequencies_at_gamma_cm-1": [167, 168, 182, 193, 209, 250, 264, 266, 310, 330, 379, 401, 445, 483, 487, 508, 512, 537, 594, 597, 630, 692, 701, 746, 753, 766, 778, 806, 829, 864, 866, 878, 879, 908, 918, 926, 941, 942, 980, 985, 1010, 1043, 1052, 1056, 1110, 1141, 1233, 1475, 1478, 2077, 2085], "highest_longitudinal_frequency_at_gamma_cm-1": 2246, "frequencies_at_zone_boundary_cm-1": {"q = (0, 0, 1/2)": [93, 93, 104, 116, 161, 172, 207, 211, 238, 275, 278, 310, 322, 370, 400, 459, 468, 503, 509, 519, 523, 590, 597, 634, 691, 716, 750, 750, 773, 773, 807, 839, 862, 872, 876, 881, 914, 914, 933, 935, 943, 984, 989, 1030, 1043, 1058, 1106, 1140, 1227, 1233, 1478, 1505, 2083, 2085], "q = (1, 0, 1/2) ≡ (0, 1, 1/2)": [113, 140, 160, 167, 182, 215, 229, 232, 323, 341, 353, 370, 384, 409, 426, 448, 462, 522, 544, 559, 561, 573, 579, 581, 651, 676, 680, 711, 730, 731, 816, 821, 850, 874, 880, 890, 900, 944, 954, 956, 1013, 1015, 1043, 1043, 1051, 1078, 1098, 1154, 1154, 1215, 1499, 1581, 2134, 2340], "q = (1/2, 1/2, 0)": [114, 133, 153, 172, 179, 216, 245, 259, 260, 313, 345, 360, 399, 412, 418, 433, 464, 499, 519, 552, 564, 581, 601, 608, 644, 658, 669, 711, 719, 760, 778, 824, 829, 846, 867, 897, 908, 936, 968, 978, 1007, 1019, 1024, 1045, 1071, 1085, 1127, 1154, 1177, 1220, 1461, 1544, 2095, 2193], "q = (1/2, 1/2, 1/2)": [115, 133, 152, 164, 188, 207, 224, 264, 288, 316, 342, 363, 377, 414, 423, 444, 461, 506, 520, 552, 560, 581, 600, 610, 634, 655, 675, 711, 719, 767, 775, 817, 831, 850, 872, 890, 910, 939, 964, 972, 1003, 1017, 1032, 1055, 1065, 1094, 1120, 1154, 1176, 1221, 1458, 1545, 2095, 2193], "q = (1, 0, 0) ≡ (0, 1, 0)": [121, 135, 146, 166, 169, 208, 233, 269, 312, 314, 352, 374, 406, 407, 433, 440, 476, 523, 530, 552, 556, 578, 582, 585, 652, 670, 690, 705, 728, 734, 810, 826, 855, 861, 893, 895, 897, 936, 952, 964, 1007, 1016, 1037, 1041, 1066, 1085, 1100, 1114, 1156, 1242, 1489, 1586, 2131, 2349]}, "dispersion_cm-1": {"(ζ, 0, 0)": {"ζ = 0": [0, 0, 0, 167, 170, 193, 198, 210, 250, 264, 277, 310, 330, 383, 401, 445, 483, 489, 508, 512, 537, 596, 597, 643, 692, 701, 746, 753, 773, 778, 806, 829, 864, 866, 879, 900, 911, 918, 941, 942, 976, 982, 985, 1035, 1049, 1056, 1097, 1141, 1224, 1233, 1478, 1492, 2084, 2085], "ζ = 1/2*": [118, 128, 156, 176, 187, 210, 256, 275, 296, 316, 322, 337, 392, 397, 414, 444, 461, 492, 526, 540, 554, 567, 598, 634, 650, 662, 684, 702, 733, 765, 798, 822, 826, 835, 864, 886, 896, 946, 969, 983, 1013, 1026, 1038, 1041, 1056, 1094, 1129, 1154, 1169, 1210, 1458, 1544, 2104, 2174], "ζ = 1": [121, 135, 146, 166, 169, 208, 233, 269, 312, 314, 352, 374, 406, 407, 433, 440, 476, 523, 530, 552, 556, 578, 582, 585, 652, 670, 690, 705, 728, 734, 810, 826, 855, 861, 893, 895, 897, 936, 952, 964, 1007, 1016, 1037, 1041, 1066, 1085, 1100, 1114, 1156, 1242, 1489, 1586, 2131, 2349]}, "(0, ζ, 0)": {"ζ = 0": [0, 0, 0, 168, 181, 182, 193, 209, 250, 266, 269, 312, 330, 379, 422, 445, 484, 487, 508, 512, 538, 593, 602, 630, 701, 707, 746, 753, 766, 789, 810, 829, 866, 878, 878, 908, 909, 925, 926, 942, 980, 985, 1010, 1017, 1043, 1052, 1110, 1133, 1219, 1239, 1475, 1560, 2077, 2246], "ζ = 1/2*": [84, 100, 137, 164, 184, 217, 221, 258, 262, 275, 326, 330, 345, 408, 426, 448, 467, 476, 517, 525, 542, 595, 622, 629, 678, 686, 705, 707, 764, 769, 806, 807, 868, 884, 887, 891, 907, 931, 945, 973, 987, 1007, 1015, 1029, 1046, 1074, 1096, 1140, 1170, 1237, 1485, 1576, 2106, 2304], "ζ = 1": [121, 135, 146, 166, 169, 208, 233, 269, 312, 314, 352, 374, 406, 407, 433, 440, 476, 523, 530, 552, 556, 578, 582, 585, 652, 670, 690, 705, 728, 734, 810, 826, 855, 861, 893, 895, 897, 936, 952, 964, 1007, 1016, 1037, 1041, 1066, 1085, 1100, 1114, 1156, 1242, 1489, 1586, 2131, 2349]}, "(0, 0, ζ)": {"ζ = 0": [0, 0, 0, 167, 170, 183, 193, 210, 264, 264, 283, 310, 330, 379, 401, 445, 483, 487, 508, 512, 537, 594, 597, 631, 692, 716, 746, 754, 766, 778, 806, 840, 864, 869, 879, 880, 910, 918, 929, 941, 942, 985, 988, 1031, 1043, 1056, 1106, 1141, 1226, 1233, 1478, 1505, 2083, 2085], "ζ = 1/4*": [50, 53, 95, 140, 152, 176, 200, 227, 256, 269, 273, 312, 324, 375, 401, 451, 475, 497, 505, 517, 532, 591, 598, 633, 692, 716, 747, 753, 769, 777, 807, 840, 863, 871, 876, 881, 911, 917, 930, 939, 942, 984, 988, 1031, 1043, 1057, 1106, 1141, 1226, 1233, 1478, 1505, 2083, 2085], "ζ = 1/2": [93, 93, 104, 116, 161, 172, 207, 211, 238, 275, 278, 310, 322, 370, 400, 459, 468, 503, 509, 519, 523, 590, 597, 634, 691, 716, 750, 750, 773, 773, 807, 839, 862, 872, 876, 881, 914, 914, 933, 935, 943, 984, 989, 1030, 1043, 1058, 1106, 1140, 1227, 1233, 1478, 1505, 2083, 2085]}}, "density_of_states": {"bin_width_cm-1": 200, "percent_of_modes": [10, 15, 16, 15, 19, 15, 2, 4, 0, 0, 3, 1]}, "mean_frequency_cm-1": 740, "mean_frequency_by_element_cm-1": {"In": 164, "H": 1455, "B": 849, "O": 601}, "debye_temperature_of_the_mean_frequency_K": 1420, "widest_gap_cm-1": 491, "branch_groups": [{"branches": 50, "range_cm-1": [0, 1259], "kinetic_energy_percent": {"O": 59, "B": 29}}, {"branches": 2, "range_cm-1": [1451, 1586], "kinetic_energy_percent": {"H": 75, "B": 14, "O": 11}}, {"branches": 2, "range_cm-1": [2077, 2349], "kinetic_energy_percent": {"H": 90}}], "zero_point_energy_meV_per_atom": 137.7, "vibrational_free_energy_meV_per_atom": {"50 K": 138, "100 K": 137, "200 K": 134, "298 K": 127, "600 K": 82, "1000 K": -21}, "vibrational_entropy_J_per_K_mol_atoms": {"50 K": 0.3, "100 K": 1.5, "200 K": 4.9, "298 K": 8.7, "600 K": 19.5, "1000 K": 30.1}, "isochoric_heat_capacity_J_per_K_mol_atoms": {"50 K": 0.8, "100 K": 3.0, "200 K": 7.5, "298 K": 11.6, "600 K": 18.9, "1000 K": 22.2}, "isochoric_specific_heat_at_298_K_J_per_g_K": 0.629, "mean_on_site_force_constant_N_per_m": {"In": 243, "H": 143, "B": 516, "O": 430}, "rms_displacement_along_one_axis_at_298_K_Å": {"In": 0.06, "H": 0.132, "B": 0.061, "O": 0.067}, "rms_displacement_along_one_axis_at_0_K_Å": {"In": 0.032, "H": 0.12, "B": 0.049, "O": 0.05}, "rms_displacement_by_axis_at_298_K_Å": {"In": {"a": 0.059, "b": 0.063, "c": 0.056}, "H": {"a": 0.142, "b": 0.136, "c": 0.117}, "B": {"a": 0.063, "b": 0.059, "c": 0.062}, "O": {"a": 0.072, "b": 0.063, "c": 0.067}}}, "structure": {"cell": {"a": 4.377, "b": 7.856, "c": 8.594, "beta": 104}, "sites": [["In", "2a", 0, 0.0009, 0], ["H", "4c", 0.2197, 0.4819, 0.4248], ["B", "2b", 0, 0.7451, 0.5], ["B", "4c", 0.0966, 0.6725, 0.2246], ["B", "4c", 0.1129, 0.343, 0.22], ["O", "4c", 0.1403, 0.646, 0.3953], ["O", "4c", 0.1831, 0.5116, 0.1558], ["O", "4c", 0.2289, 0.3207, 0.819], ["O", "4c", 0.2395, 0.7075, 0.8501], ["O", "4c", 0.2466, 0.8525, 0.6037]], "relaxed_in": "r²SCAN", "starting_structure": "a calculated one from the Materials Cloud three-dimensional crystals database, as copied in the data set Massive Atomic Diversity"}, "ground_state": {"method": "r²SCAN", "program": "dft", "energy_above_hull_meV_per_atom": 0, "magnetic_order": "none"}, "notes_on_the_results": {"notes": ["The zone's boundary is listed only where a wave doubles the cell. The softest mode there has 64% of its kinetic energy on In and 27% on O, and moves the atoms mostly along b. In moves furthest."]}, "run_times": {"this_property": ["r²SCAN single point, 57 runs (18 atoms, 96 k-points): 12 to 17 s each on 4 vCPUs (AMD EPYC), summing to 15 min.", "r²SCAN single point, 190 runs (36 atoms, 48 k-points): 7 to 13 s each on 16 vCPUs (AMD EPYC), summing to 30 min.", "r²SCAN DFPT permittivity and Born charges with their ground state (18 atoms, 75 k-points, further k-points of its own for the field's response): 10 s on 16 vCPUs (AMD EPYC).", "phonopy, phonon spectrum and thermal properties from given force constants (18 atoms): 14 s on 4 vCPUs (AMD EPYC).", "phonopy, phonon density of states from given force constants (18 atoms): 7 s on 4 vCPUs (AMD EPYC).", "phonopy, phonon dispersion from given force constants (18 atoms): 3 s on 4 vCPUs (AMD EPYC).", "Together these used 9.1 vCPU-hours."]}}